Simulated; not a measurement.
{"formula": "YbTaO4", "space_group": "P2/c", "property": "electronic permittivity and Born charges", "method": {"name": "HSE06 perturbation theory, with the ions held, on the structure from r²SCAN, in its magnetic order", "program": "dft", "known_error": "In our tests of HSE06 on 15 magnetic insulators, beside four in which it gave no value or didn't finish, the electronic permittivity was typically 6% from the measured one, and no crystal's mean error was much over 10%, except in two compounds of Eu, whose values were 20 and 51% too high."}, "notes": ["The indices and the reflectance, at normal incidence, hold well below the gap and above the vibrations, and the polarisability is by Clausius and Mossotti's relation. A single permittivity is a mean over directions, and the single index and the reflectance follow from the mean electronic permittivity. The principal indices are listed lowest first, and the birefringence is their spread.", "Tensors have x along a and y in the plane of a and b, and a Born tensor is that of the atom at its site's listed position, with a row for each direction of the field. An element's sites are numbered in the structure's order.", "The structure's stability wasn't tested in HSE06.", "The values leave out spin–orbit coupling.", "The remaining notes are on the crystal's structure and ground state.", "r²SCAN binds trivalent Yb too weakly, by about 0.6 eV for each Yb atom beyond its usual error, and divalent YbCl₂ by 0.4, in our tests against measurement. It also puts Yb's filled 4f levels too high, which narrows the gap of a compound of divalent Yb or closes it.", "Beside the open 4f shell of trivalent Ce, Eu or Yb, the gap in r²SCAN usually opens at the 4f levels, and was 4 to 8 times too narrow in our tests on five oxides.", "With spin–orbit coupling a gap in r²SCAN is usually too narrow, so it needn't be nearer the real one than the gap without.", "r²SCAN can choose the wrong magnetic order, or give one to a crystal that really has none."], "caution": "Some of these results are doubtful; see the notes after them.", "values": {"electronic_permittivity": 4.19, "refractive_index": 2.05, "principal_refractive_indices": [2.015, 2.03, 2.097], "birefringence": 0.083, "reflectance_below_the_gap": 0.118, "electronic_polarisability_Å3_per_formula_unit": 8.78, "electronic_permittivity_tensor": [[4.31, 0, 0.15], [0, 4.12, 0], [0.15, 0, 4.15]], "born_charges_e": [{"site": "Yb", "mean": 4.09, "tensor": [[4.51, 0, 0.12], [0, 3.79, 0], [0.15, 0, 3.98]]}, {"site": "Ta", "mean": 5.61, "tensor": [[5.64, 0, 0.41], [0, 5.66, 0], [0.47, 0, 5.54]]}, {"site": "O1", "mean": -2.44, "tensor": [[-2.56, -1.02, -0.82], [-1.1, -2.59, -0.34], [-0.89, -0.33, -2.18]]}, {"site": "O2", "mean": -2.41, "tensor": [[-2.51, 0.11, 0.55], [0.04, -2.14, -0.51], [0.58, -0.49, -2.58]]}]}, "structure": {"cell": {"a": 5.073, "b": 5.389, "c": 5.248, "beta": 96.17}, "sites": [["Yb", "2e", 0, 0.2346, 0.25], ["Ta", "2f", 0.5, 0.6994, 0.25], ["O", "4g", 0.2502, 0.0778, 0.5942], ["O", "4g", 0.2656, 0.4379, 0.9923]], "relaxed_in": "r²SCAN", "starting_structure": "a calculated one from the Materials Project"}, "ground_state": {"method": "r²SCAN", "program": "dft", "energy_above_hull_meV_per_atom": 0, "magnetic_order": "ferromagnetic", "kind_of_order_is_decided_in_this_method": false}, "notes_on_the_results": {"notes": ["Where the gap without exact exchange is narrow or closed, as it is here, HSE06's electronic permittivity can be far off.", "The remaining notes are on the crystal's structure and ground state.", "The magnetic order is undecided, since the lowest states are too close to rank with confidence.", "The gap depends on the order: in r²SCAN and on the same k-points, another state, with opposed spins and no net moment, has a gap that is 0.11 eV wider."]}, "run_times": {"this_property": ["HSE06 single point (12 atoms, 60 k-points, spin-polarised): 2.5 min on 16 vCPUs (AMD EPYC).", "HSE06 DFPT permittivity and Born charges with their ground state (12 atoms, 60 k-points, spin-polarised): 16 min on 32 vCPUs (Intel Xeon).", "Together these used 9.2 vCPU-hours."]}}